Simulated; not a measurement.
{"formula": "MgMn5Ti(PO4)6", "space_group": "P1", "property": "electric field gradients and quadrupole couplings", "method": {"name": "r²SCAN+U (U = 1.7 eV on Mn and 1.4 eV on Ti)", "program": "dft", "known_error": "In our tests on 74 crystals, none a known magnet or with a U, 83 quadrupole couplings lay typically 10% from the measured ones, but small ones can be far off, and in four salts with nearly degenerate d orbitals Fe's Mössbauer splittings were mostly 1.6 to 3 times too large."}, "notes": ["The gradients are for atoms at rest. Vzz is the tensor's principal value of largest size. A coupling is the size of eQVzz/h, for the isotope's tabulated quadrupole moment Q (Stone, IAEA, INDC(NDS)-0833, 2021). A site's number counts its element's sites in the structure's order.", "The gradients are those of the magnetic state, whose order, uneven filling of the orbitals or slight distortion can give a site a gradient or an asymmetry that the structure's symmetry forbids. Where it makes a site's atoms differ, the largest is given. An NQR line leaves out the hyperfine field of that order, which would split it.", "The remaining notes are on the crystal's structure and ground state.", "In our tests on oxides of divalent Mn or Ni, the gap in r²SCAN with a U was mostly too narrow, by up to 1.8 eV.", "r²SCAN+U can choose the wrong magnetic order, or give one to a crystal that really has none."], "caution": "Some of these results are doubtful; see the notes after them.", "structure": {"cell": {"a": 8.39, "b": 8.567, "c": 8.632, "alpha": 60.4, "beta": 60.82, "gamma": 88.99}, "sites": [["Mg", "1a", 0.0042, -0.0015, -0.0046], ["Mn", "1a", 0.2406, 0.3851, 0.4927], ["Mn", "1a", 0.2935, 0.7148, 0.8019], ["Mn", "1a", 0.67, 0.5131, 0.2185], ["Mn", "1a", 0.7216, 0.8552, 0.5467], ["Mn", "1a", 0.8027, 0.2307, 0.7819], ["Ti", "1a", 0.1891, 0.0239, 0.2186], ["P", "1a", 0.4618, 0.1101, 0.7248], ["P", "1a", 0.4939, 0.4222, 0.0068], ["P", "1a", 0.5293, 0.8293, 0.2851], ["P", "1a", 0.9669, 0.6244, 0.3001], ["P", "1a", 0.9952, 0.3297, 0.0043], ["P", "1a", 0.9947, 0.8975, 0.7076], ["O", "1a", 0.0152, 0.3059, 0.8288], ["O", "1a", 0.0365, 0.4733, 0.4211], ["O", "1a", 0.0376, 0.0728, 0.7092], ["O", "1a", 0.0907, 0.7351, 0.0559], ["O", "1a", 0.1758, 0.4709, 0.9053], ["O", "1a", 0.1656, 0.8212, 0.6674], ["O", "1a", 0.2774, 0.0497, 0.9482], ["O", "1a", 0.3197, 0.2574, 0.114], ["O", "1a", 0.3667, 0.9109, 0.2634], ["O", "1a", 0.4389, 0.2764, 0.563], ["O", "1a", 0.4733, 0.4144, 0.1979], ["O", "1a", 0.4638, 0.9492, 0.6894], ["O", "1a", 0.4858, 0.6425, 0.305], ["O", "1a", 0.478, 0.6148, 0.8656], ["O", "1a", 0.5241, 0.7935, 0.4782], ["O", "1a", 0.6397, 0.1441, 0.7182], ["O", "1a", 0.6774, 0.4025, 0.8688], ["O", "1a", 0.7236, 0.9662, 0.0878], ["O", "1a", 0.767, 0.5397, 0.3683], ["O", "1a", 0.8144, 0.3667, 0.1294], ["O", "1a", 0.8068, 0.7549, 0.9022], ["O", "1a", 0.9594, 0.782, 0.3461], ["O", "1a", 0.983, 0.1264, 0.1684], ["O", "1a", 0.9862, 0.9634, 0.5066]], "relaxed_in": "r²SCAN+U (U = 1.7 eV on Mn and 1.4 eV on Ti)", "starting_structure": "a calculated one from the Materials Project"}, "values": {"sites": {"Mg": {"Vzz_1e21_V_per_m2": 1.38, "asymmetry": 0.96, "isotope": "25Mg", "quadrupole_coupling_size_MHz": 6.65, "highest_NQR_line_MHz": 1.77}, "Mn1": {"Vzz_1e21_V_per_m2": -5.96, "asymmetry": 0.77, "Vzz_axis": "towards a neighbouring O", "isotope": "55Mn", "quadrupole_coupling_size_MHz": 47.6, "highest_NQR_line_MHz": 13.1}, "Mn2": {"Vzz_1e21_V_per_m2": -5.02, "asymmetry": 0.18, "Vzz_axis": "at 82° to its shortest bond (to O)", "isotope": "55Mn", "quadrupole_coupling_size_MHz": 40.1, "highest_NQR_line_MHz": 12.0}, "Mn3": {"Vzz_1e21_V_per_m2": -6.0, "asymmetry": 0.43, "Vzz_axis": "towards a neighbouring O", "isotope": "55Mn", "quadrupole_coupling_size_MHz": 47.9, "highest_NQR_line_MHz": 13.9}, "Mn4": {"Vzz_1e21_V_per_m2": -5.2, "asymmetry": 0.96, "Vzz_axis": "at 36° to its shortest bond (to O)", "isotope": "55Mn", "quadrupole_coupling_size_MHz": 41.5, "highest_NQR_line_MHz": 11.1}, "Mn5": {"Vzz_1e21_V_per_m2": 5.79, "asymmetry": 0.9, "Vzz_axis": "at 86° to its shortest bond (to O)", "isotope": "55Mn", "quadrupole_coupling_size_MHz": 46.2, "highest_NQR_line_MHz": 12.4}, "Ti": {"Vzz_1e21_V_per_m2": -2.22, "asymmetry": 0.76, "isotope": "49Ti", "quadrupole_coupling_size_MHz": 13.3, "highest_NQR_line_MHz": 2.67}, "P1": {"Vzz_1e21_V_per_m2": -3.65, "asymmetry": 0.93}, "P2": {"Vzz_1e21_V_per_m2": -3.42, "asymmetry": 0.82}, "P3": {"Vzz_1e21_V_per_m2": 3.04, "asymmetry": 0.32}, "P4": {"Vzz_1e21_V_per_m2": 2.08, "asymmetry": 0.8}, "P5": {"Vzz_1e21_V_per_m2": 2.28, "asymmetry": 0.27}, "P6": {"Vzz_1e21_V_per_m2": -2.84, "asymmetry": 0.88}, "O1": {"Vzz_1e21_V_per_m2": 9.55, "asymmetry": 0.12, "isotope": "17O", "quadrupole_coupling_size_MHz": 5.91, "highest_NQR_line_MHz": 1.77}, "O2": {"Vzz_1e21_V_per_m2": 9.81, "asymmetry": 0.37, "isotope": "17O", "quadrupole_coupling_size_MHz": 6.07, "highest_NQR_line_MHz": 1.78}, "O3": {"Vzz_1e21_V_per_m2": 8.86, "asymmetry": 0.38, "isotope": "17O", "quadrupole_coupling_size_MHz": 5.48, "highest_NQR_line_MHz": 1.6}, "O4": {"Vzz_1e21_V_per_m2": 8.53, "asymmetry": 0.79, "isotope": "17O", "quadrupole_coupling_size_MHz": 5.28, "highest_NQR_line_MHz": 1.45}, "O5": {"Vzz_1e21_V_per_m2": 10.7, "asymmetry": 0.19, "isotope": "17O", "quadrupole_coupling_size_MHz": 6.63, "highest_NQR_line_MHz": 1.98}, "O6": {"Vzz_1e21_V_per_m2": 10.0, "asymmetry": 0.4, "isotope": "17O", "quadrupole_coupling_size_MHz": 6.19, "highest_NQR_line_MHz": 1.8}, "O7": {"Vzz_1e21_V_per_m2": 9.99, "asymmetry": 0.4, "isotope": "17O", "quadrupole_coupling_size_MHz": 6.18, "highest_NQR_line_MHz": 1.8}, "O8": {"Vzz_1e21_V_per_m2": 9.87, "asymmetry": 0.16, "isotope": "17O", "quadrupole_coupling_size_MHz": 6.11, "highest_NQR_line_MHz": 1.82}, "O9": {"Vzz_1e21_V_per_m2": 9.74, "asymmetry": 0.07, "isotope": "17O", "quadrupole_coupling_size_MHz": 6.03, "highest_NQR_line_MHz": 1.81}, "O10": {"Vzz_1e21_V_per_m2": 9.35, "asymmetry": 0.5, "isotope": "17O", "quadrupole_coupling_size_MHz": 5.79, "highest_NQR_line_MHz": 1.66}, "O11": {"Vzz_1e21_V_per_m2": 9.12, "asymmetry": 0.93, "isotope": "17O", "quadrupole_coupling_size_MHz": 5.65, "highest_NQR_line_MHz": 1.51}, "O12": {"Vzz_1e21_V_per_m2": 9.75, "asymmetry": 0.85, "isotope": "17O", "quadrupole_coupling_size_MHz": 6.03, "highest_NQR_line_MHz": 1.63}, "O13": {"Vzz_1e21_V_per_m2": -9.5, "asymmetry": 0.99, "isotope": "17O", "quadrupole_coupling_size_MHz": 5.88, "highest_NQR_line_MHz": 1.56}, "O14": {"Vzz_1e21_V_per_m2": 9.62, "asymmetry": 0.79, "isotope": "17O", "quadrupole_coupling_size_MHz": 5.95, "highest_NQR_line_MHz": 1.63}, "O15": {"Vzz_1e21_V_per_m2": 9.58, "asymmetry": 0.38, "isotope": "17O", "quadrupole_coupling_size_MHz": 5.93, "highest_NQR_line_MHz": 1.73}, "O16": {"Vzz_1e21_V_per_m2": 9.46, "asymmetry": 0.22, "isotope": "17O", "quadrupole_coupling_size_MHz": 5.85, "highest_NQR_line_MHz": 1.74}, "O17": {"Vzz_1e21_V_per_m2": 8.84, "asymmetry": 0.27, "isotope": "17O", "quadrupole_coupling_size_MHz": 5.47, "highest_NQR_line_MHz": 1.62}, "O18": {"Vzz_1e21_V_per_m2": 9.04, "asymmetry": 0.62, "isotope": "17O", "quadrupole_coupling_size_MHz": 5.6, "highest_NQR_line_MHz": 1.58}, "O19": {"Vzz_1e21_V_per_m2": 10.2, "asymmetry": 0.35, "isotope": "17O", "quadrupole_coupling_size_MHz": 6.32, "highest_NQR_line_MHz": 1.85}, "O20": {"Vzz_1e21_V_per_m2": 11.5, "asymmetry": 0.12, "isotope": "17O", "quadrupole_coupling_size_MHz": 7.11, "highest_NQR_line_MHz": 2.13}, "O21": {"Vzz_1e21_V_per_m2": 9.06, "asymmetry": 0.39, "isotope": "17O", "quadrupole_coupling_size_MHz": 5.61, "highest_NQR_line_MHz": 1.64}, "O22": {"Vzz_1e21_V_per_m2": 8.51, "asymmetry": 0.49, "isotope": "17O", "quadrupole_coupling_size_MHz": 5.27, "highest_NQR_line_MHz": 1.51}, "O23": {"Vzz_1e21_V_per_m2": 8.67, "asymmetry": 0.43, "isotope": "17O", "quadrupole_coupling_size_MHz": 5.37, "highest_NQR_line_MHz": 1.56}, "O24": {"Vzz_1e21_V_per_m2": 8.53, "asymmetry": 0.66, "isotope": "17O", "quadrupole_coupling_size_MHz": 5.28, "highest_NQR_line_MHz": 1.48}}}, "ground_state": {"method": "r²SCAN+U", "program": "dft", "energy_above_hull_meV_per_atom": 53, "magnetic_order": "ferrimagnetic", "kind_of_order_is_decided_in_this_method": false}, "notes_on_the_results": {"notes": ["By Löwdin's projections, Mn1's d orbitals hold 5.18 electrons, and dxy + dx²−y² − (dxz + dyz)/2 − dz² is −0.03, with z along the axis of Vzz; Mn3's d orbitals hold 4.93 electrons, and dxy + dx²−y² − (dxz + dyz)/2 − dz² is −0.44, with z along the axis of Vzz; Mn5's d orbitals hold 5.20 electrons, and dxy + dx²−y² − (dxz + dyz)/2 − dz² is +0.02, with z along the axis of Vzz. These counts move charge from anions to cations, so they compare only between sites with like neighbours, and to about 0.03 electron. A positive imbalance makes Vzz more positive, but uneven p orbitals, which aren't counted, often outweigh it.", "Where the asymmetry is near 1, Vzz's sign and axis say little.", "The remaining notes are on the crystal's structure and ground state.", "The magnetic order is undecided, since the lowest states are too close to rank with confidence.", "The electrons with a U may settle in several states, and this is the lowest that a search found in this cell."]}, "run_times": {"this_property": ["r²SCAN+U single point with electric field gradients (37 atoms, 126 k-points, spin-polarised): 5.6 min on 16 vCPUs (Intel Xeon).", "r²SCAN+U single point (37 atoms, 126 k-points, spin-polarised): 3.4 min on 16 vCPUs (AMD EPYC).", "Together these used 2.4 vCPU-hours."]}}